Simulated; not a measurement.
{"formula": "Zr2N2Se", "space_group": "P6_3/mmc", "property": "point defect", "of": {"defect": "Nb on Zr's site"}, "method": {"name": "r²SCAN supercell at one k-point, searched from several starting structures in PBEsol, relaxed in VASP, given its energies by single points in our DFT code, corrected for its size, and set against HSE06's band edges", "program": "VASP 6.6.1 for the supercells' structures, with our DFT code for their energies, our DFT code for the band edges and the permittivity, and pydefect 0.10.1 for the correction", "known_error": "Twenty donors' levels were 0.15 eV from measured ones on average, but the seven deeper than 0.1 eV were 0.4 off and the worst 1.4; formation energies were 0.5 eV off for Schottky and Frenkel pairs, nearly all in halides, and a like calculation of neutral oxygen vacancies was 0.8 eV off. All those tests but the oxygen vacancies' had VASP's energies for the supercells, and not our DFT code's. The cells weren't relaxed again in our DFT code, which would usually change the energies only slightly."}, "notes": ["Charges from +1 to −1 were calculated, in a supercell of 70 atoms whose images lie 9.7 Å apart. There, at one mean-value k-point, away from Γ, VASP relaxed ten defect structures with PBEsol, and then, with r²SCAN, the best at each charge that the defect held. A relaxation stops, often at its first step in the second functional, once it is predicted to gain under 4 meV more in the first or 8 meV in the second, and that gain is counted. One that runs out of steps may have up to 50 meV left. The size correction (after Kumagai and Oba) uses a static permittivity of 21 to 28 by axis.", "Only the nearest neighbours are listed, so longer bonds may be left out."], "caution": "Some of these results are doubtful; see the notes after them.", "structure": {"cell": {"a": 3.653, "c": 13.259}, "sites": [["Zr", "4f", "1/3", "2/3", 0.0982], ["N", "4f", "1/3", "2/3", 0.5658], ["Se", "2b", 0, 0, 0.25]], "relaxed_in": "r²SCAN", "starting_structure": "a calculated one from the Materials Project"}, "values": {"host_band_gap_eV": 1.16, "stable_charges": [1, 0], "further_charges_may_be_stable": true, "transition_levels": [{"charges": "+1/0", "above_valence_band_eV": 1.14, "below_conduction_band_eV": 0.01, "kind": "shallow donor"}], "formation_energy_with_fermi_level_at_valence_band_top_eV": {"+1": -0.7, "0": 0.44}, "formation_energy_with_fermi_level_in_mid_gap_eV": -0.12, "growth_for_these_energies": {"favours_the_defect": "most", "chemical_potentials_from_elements_at_0_K_eV": {"Nb": -1.63, "Zr": -3.35}, "in_equilibrium_with": ["N₂ gas at 1000 K and 1 bar", "solid NbN from the Materials Project", "solid NbSe₂ from the Materials Project"]}}, "ground_state": {"method": "r²SCAN", "program": "our DFT code", "energy_above_hull_meV_per_atom": 0, "magnetic_order": "none"}, "notes_on_the_results": {"notes": ["Aligned by the mean electrostatic potential, HSE06's valence-band top lies 0.34 eV below r²SCAN's, and its conduction-band bottom 0.15 eV above r²SCAN's, whose gap is 0.67 eV with the supercell's settings. Unless it is said below, a deep level stays put while those edges move, so its depth changes by that edge's shift.", "The formation energies and levels are from single points in our DFT code with r²SCAN, at the same k-point, on the structures that VASP relaxed: the perfect cell's and the defect's at charges of +1, 0 and −1. The elements' energies are our DFT code's too, as the chemical potentials are. The structures, the spins, the orbitals that decide which states count and the band masses are VASP's. So are r²SCAN's own gap and band edges above.", "The level (+1/0) is shallow: no deeper state of its electron was found by a search that began in PBEsol, and a hydrogen-like model with a calculated band mass of 0.42 free-electron masses binds it by roughly 0.011 eV.", "At a charge of +1, it has 4 N at 2.04 to 2.08 Å and 3 Se at 2.92 to 2.94 Å, where Zr had 4 N at 2.16 Å and 3 Se at 2.92 Å.", "Where Nb has a partly filled d or f shell, its levels are less sure, since r²SCAN misplaces such a shell. At a charge of −1 the extra electrons spread widely from each of the search's usual starting structures that settled in PBEsol, whose conduction band lies too low. So four distorted starting structures were relaxed again at a k-point where that band lies 0.92 eV higher. None gave a settled structure with those electrons localised in the gap. A DX centre isn't ruled out.", "With the Fermi level at the valence-band top, the formation energy is 2.49 eV at a charge of −1. By these runs that charge is never stable, and in a larger cell the defect may not keep it.", "N₂ is taken as no richer than at 1000 K and 1 bar, and all else is at 0 K. With the Fermi level less than 0.70 eV above the valence-band top its energy is below zero, so it would form until it had pushed the Fermi level back.", "The remaining notes are on the crystal's structure and ground state.", "Learned potentials relaxed some other structures of this formula and put them higher, and DFT didn't calculate them, so one may still be lower.", "At its size, the gap in r²SCAN is typically 20 to 40% too narrow, by our tests, and can be under half the real one."]}, "run_times": {"this_property": ["Our DFT code, r²SCAN single point (10 atoms, 98 k-points): 6 s on 4 vCPUs (Intel Xeon Platinum 8488C).", "Our DFT code, HSE06 single point with band energies (10 atoms, 128 k-points, bands at 1 k-point): 42 s on 16 vCPUs (Intel Xeon).", "Our DFT code, r²SCAN single point with band energies (10 atoms, 192 k-points, bands at 4 k-points): 6 s on 4 vCPUs (Intel Xeon).", "Our DFT code, r²SCAN DFPT Γ-point phonons, permittivity and Born charges with their ground state (10 atoms, 128 k-points, further k-points of its own for the field's response): 19 s on 16 vCPUs (AMD EPYC).", "pydefect, finite-size charge corrections, 13 runs: 2 to 3 s each on 4 vCPUs (AMD EPYC), summing to 35 s.", "Our DFT code, r²SCAN single point, 4 runs (70 atoms, 1 k-point): from 29 s (charged cell) to 3.1 min (spin-polarised) on 4 vCPUs (Intel Xeon), summing to 5.0 min.", "Its runs, timed or not, include those on the perfect crystal, and any on an element, but not those behind its hull of competing phases."]}}